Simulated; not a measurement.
{"formula": "Bi2Cu2Al2S3Cl8", "space_group": "P6_3/m", "property": "effective masses", "method": {"name": "r²SCAN+rVV10 without spin–orbit coupling or phonons, as the bare bands' conductivity masses, averaged over each edge's carriers at 300 K", "program": "The DFT code and BoltzTraP2 26.3.1", "known_error": "Without spin–orbit coupling, masses in compounds of Tl, Pb, Bi, Po or At can be far off, and in our tests on two lead chalcogenides were about four times the measured ones or more."}, "notes": ["A carrier's mass is the harmonic mean over directions.", "The distance to the next band is the least at one k-point, among the states within 0.1 eV of the edge.", "Spin–orbit coupling on its heavy atoms can change the masses markedly.", "Spin–orbit coupling splits a degenerate valence top, and can make the holes' density-of-states mass lighter.", "Values are capped at 50 mₑ. A heavier mass is only rough, and the interpolation's noise can make it far too light.", "The remaining notes are on the crystal's structure and ground state.", "r²SCAN+rVV10 puts Cu's and Ag's filled d levels too high, so such a compound's gap is typically 1 to 2 eV too narrow, and can close.", "With spin–orbit coupling a gap in r²SCAN+rVV10 is usually too narrow, so it needn't be nearer the real one than the gap without."], "caution": "The crystal's structure or ground state is in some doubt; see the notes after the results.", "structure": {"cell": {"a": 6.538, "c": 22.747}, "sites": [["Bi", "4f", "1/3", "2/3", 0.6738], ["Cu", "2a", 0, 0, 0.25], ["Cu", "2c", "1/3", "2/3", 0.25], ["Al", "4f", "1/3", "2/3", 0.0775], ["S", "6h", 0.3532, 0.0203, 0.25], ["Cl", "4f", "1/3", "2/3", 0.515], ["Cl", "12i", 0.0871, 0.7592, 0.1146]], "relaxed_in": "r²SCAN+rVV10", "starting_structure": "a calculated one from the Materials Project"}, "values": {"electron_mass_mₑ": 0.59, "electron_masses_by_direction_mₑ": {"in the ab plane": 0.58, "along c": 0.63}, "electron_density_of_states_mass_mₑ": 0.56, "effective_density_of_conduction_states_at_300_K_per_cm3": 1.1e+19, "conduction_bottom_at": "Γ", "distance_to_the_next_conduction_band_eV": 0.02, "hole_mass_mₑ": 0.69, "hole_masses_by_direction_mₑ": {"in the ab plane": 0.46, "along c": "over 50"}, "hole_density_of_states_mass_mₑ": 2.2, "effective_density_of_valence_states_at_300_K_per_cm3": 8.4e+19, "valence_top_at": "Γ", "distance_to_the_next_valence_band_eV": 0.0}, "ground_state": {"method": "r²SCAN+rVV10", "program": "dft", "energy_above_hull_meV_per_atom": 8, "magnetic_order": "none"}, "notes_on_the_results": {"notes": ["Holes, whose edge lies at Γ: 0.46 mₑ in the ab plane and over 52000 along c, with a harmonic mean of 0.69. Their density-of-states mass, with all bands and valleys, is 2.24 mₑ. Four bands meet at the edge, to within 5 meV.", "The remaining notes are on the crystal's structure and ground state.", "The ground state's band edges weren't searched for again with spin–orbit coupling, so its gap with that may be too wide."]}, "run_times": {"this_property": ["r²SCAN+rVV10 single point with band energies, 6 runs (34 atoms, 16 k-points): from 12 s (bands at 18 k-points) to 96 s (bands at 320 k-points) on 16 vCPUs (AMD EPYC), summing to 5.2 min.", "r²SCAN+rVV10 single point with band energies (34 atoms, 16 k-points, bands at 1 k-point): 19 s on 4 vCPUs (AMD EPYC).", "BoltzTraP2, band interpolation and Boltzmann transport (34 atoms, 8 bands, 198 irreducible k-points): 6 s on 4 vCPUs (AMD EPYC).", "Together these used 86 vCPU-minutes."]}}